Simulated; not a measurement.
{"material": "amorphous Ta₆₆N₃₄", "family": "amorphous metals", "design": {"base": "Ta", "second": "N", "second_percent": 34, "third": null, "third_percent": 0, "fourth": null, "fourth_percent": 0}, "nominal_atomic_percent": {"N": 34.0, "Ta": 66.0}, "method": "One cell of this glass, which learned potentials quenched from the melt and DFT then relaxed. One cell's values scatter about the glass's. Where there is nitrogen, springs keep its atoms from pairing while a cell is hot, so a real melt might lose that nitrogen as gas. So fast a quench leaves more disorder than a real glass has, and the composition may really crystallise or unmix. VASP then calculated the cells in r²SCAN at one k-point, without spin. A cell counts as relaxed if no force is over 0.15 eV/Å. For the moduli, our DFT code relaxed the atoms of this cell further, to a tolerance of 0.01 eV/Å, in r²SCAN at one k-point, at VASP's volume and with spin treated as in VASP. No atom moved by more than 0.03 Å. Our DFT code then relaxed the atoms again under each of six strains, at ±1%. A cell gives no moduli if an atom then moves by over 0.15 Å. One k-point is coarse for a metal, so a finer mesh could move the moduli either way. The moduli are Voigt's averages, an upper bound. Neighbours are counted within the mean of their solid-angle shells (but within 0.4 Å of the sum of their covalent radii for a pair with N), and their means are over the atoms. The mean bond length averages each kind of bond's median. The formation energy is from the elements' crystals and molecules, whose runs had their own cutoff and k-meshes, with no correction.", "check_against_measurements": {"summary": "Against measurements on amorphous metals, this method's mean error, and its root-mean-square error in a change, were: density 3% high and 9% (31 cases); Young's modulus 9% low and 17% (58 cases, and 2 with no value). Over amorphous materials of all sorts, they were 1% high and 2% for 50 bond lengths, and 1% high and 13% for 53 coordination numbers. No formation energy or thermal conductivity was compared. Magnetisations were compared almost only for alloys rich in Fe, Co and Ni. The spins start parallel, so a dilute alloy can keep a moment here and really be no ferromagnet, as Co₄₅Y₅₅ did, with 0.12 T. Moduli for which DFT relaxed the atoms under strain, as here, weren't compared with measurements. In those that were, a learned potential proposed how the atoms shift, which relaxes them less fully, and so gives stiffer values. So this record's method is probably further below measured moduli, on average, than that comparison shows.", "properties": {"density": {"bar": "missed, with an error in a change of 9%, against a bar of 5.5% and 80% for predicting no change", "least_change_taken_as_resolved": "10%"}, "Young's modulus": {"bar": "unchecked", "least_change_taken_as_resolved": "22%"}}}, "atoms_in_the_cell": {"N": 34, "Ta": 66}, "density_g_per_cm3": 14.454, "youngs_modulus_gpa": 181.01, "mean_coordination": 10.06, "mean_bond_length_angstrom": 2.707, "formation_energy_ev_per_atom": -0.641, "bulk_modulus_gpa": 203.984, "shear_modulus_gpa": 66.936, "failures": [], "structure_from_the_learned_potential": {"cubic_cell_side_angstrom": 11.246, "positions_angstrom": {"N": [[6.106, 2.832, 2.895], [6.173, 6.501, 2.551], [3.426, 9.525, 3.307], [5.198, 0.049, 2.88], [6.206, 10.424, 0.331], [8.831, 4.83, 8.733], [1.329, 1.542, 10.709], [0.704, 6.16, 8.885], [9.28, 10.007, 7.255], [3.773, 4.744, 9.068], [0.975, 8.535, 10.351], [7.326, 0.947, 6.397], [3.681, 6.333, 1.254], [4.968, 2.817, 6.257], [9.865, 2.812, 10.804], [6.356, 5.574, 5.718], [3.684, 11.114, 6.837], [9.164, 4.518, 1.864], [8.127, 1.122, 1.057], [5.679, 1.925, 10.997], [10.312, 2.613, 4.045], [9.315, 6.127, 5.274], [0.153, 5.259, 3.337], [11.009, 7.843, 7.165], [2.695, 11.236, 1.067], [7.034, 4.422, 10.908], [3.533, 0.22, 9.529], [10.954, 10.156, 2.57], [7.843, 9.905, 3.483], [3.026, 2.233, 4.048], [1.507, 5.108, 6.067], [2.253, 3.882, 1.633], [1.734, 8.145, 5.141], [0.747, 7.511, 1.513]], "Ta": [[10.023, 6.457, 8.5], [1.994, 4.87, 8.153], [8.824, 2.208, 5.69], [3.904, 1.743, 7.831], [5.763, 10.902, 6.634], [10.088, 6.484, 2.059], [1.348, 2.245, 8.625], [1.59, 7.985, 8.409], [1.382, 8.785, 3.133], [0.675, 3.357, 0.238], [8.2, 10.399, 10.928], [4.307, 6.752, 8.969], [7.119, 4.562, 2.228], [3.111, 0.436, 3.078], [6.33, 3.545, 4.825], [0.728, 0.507, 1.514], [8.23, 4.938, 6.667], [7.346, 8.891, 8.346], [1.108, 3.008, 3.231], [0.432, 6.436, 10.876], [1.971, 1.109, 5.6], [10.892, 0.617, 4.131], [3.238, 9.617, 5.441], [4.37, 7.759, 2.602], [1.81, 5.918, 2.318], [5.865, 9.837, 4.004], [0.297, 9.448, 5.961], [8.735, 7.627, 10.763], [9.068, 7.921, 6.347], [5.754, 7.677, 6.34], [3.005, 7.849, 11.186], [10.73, 0.684, 7.105], [1.819, 10.878, 7.907], [7.481, 6.57, 4.246], [8.444, 10.608, 5.447], [9.739, 8.791, 3.726], [1.87, 10.413, 10.542], [9.781, 3.025, 8.478], [9.04, 11.019, 2.249], [3.102, 4.832, 11.112], [2.952, 6.698, 6.061], [7.788, 2.226, 10.604], [4.399, 10.114, 1.207], [5.071, 4.815, 7.21], [10.799, 9.129, 0.688], [8.286, 0.402, 8.342], [4.125, 9.545, 8.62], [3.099, 3.748, 5.459], [6.632, 2.532, 7.68], [5.308, 3.667, 9.957], [5.754, 0.258, 9.69], [5.644, 6.014, 0.514], [10.556, 0.812, 10.266], [4.011, 3.393, 2.634], [3.495, 1.637, 11.182], [0.211, 3.403, 6.046], [0.219, 6.619, 4.963], [9.743, 2.48, 1.787], [9.503, 4.52, 3.983], [9.148, 4.826, 10.99], [5.917, 8.545, 10.662], [7.082, 5.944, 9.182], [7.42, 8.286, 2.004], [10.402, 9.436, 8.948], [4.777, 5.656, 4.223], [6.053, 1.32, 1.647]]}}, "structure_relaxed_by_dft": {"cubic_cell_side_angstrom": 11.258, "positions_angstrom": {"N": [[6.102, 2.817, 2.787], [6.176, 6.508, 2.544], [3.348, 9.54, 3.303], [5.103, 0.047, 2.798], [6.188, 10.492, 0.299], [8.836, 4.77, 8.742], [1.333, 1.739, 10.649], [0.706, 6.168, 8.891], [9.265, 9.999, 7.326], [3.794, 4.824, 9.064], [1.029, 8.5, 10.417], [7.355, 0.902, 6.412], [3.677, 6.396, 1.217], [5.032, 2.828, 6.237], [9.883, 2.864, 10.796], [6.364, 5.561, 5.702], [3.656, 11.104, 6.828], [9.158, 4.523, 1.882], [8.17, 1.166, 1.084], [5.674, 2.016, 11.066], [10.391, 2.631, 4.091], [9.238, 6.086, 5.285], [0.166, 5.257, 3.379], [11.025, 7.89, 7.284], [2.71, 0.109, 0.996], [7.043, 4.496, 10.83], [3.449, 0.268, 9.498], [10.895, 10.217, 2.624], [7.833, 9.703, 3.569], [3.068, 2.18, 4.077], [1.494, 5.071, 6.055], [2.293, 3.854, 1.657], [1.724, 8.16, 5.194], [0.759, 7.493, 1.545]], "Ta": [[10.012, 6.425, 8.578], [1.998, 4.888, 8.142], [8.799, 2.179, 5.655], [3.928, 1.745, 7.792], [5.753, 10.887, 6.682], [10.139, 6.469, 2.045], [1.375, 2.278, 8.565], [1.608, 8.026, 8.44], [1.379, 8.732, 3.15], [0.7, 3.461, 0.3], [8.209, 10.48, 10.995], [4.335, 6.793, 8.925], [7.117, 4.629, 2.259], [3.045, 0.405, 3.092], [6.381, 3.508, 4.768], [0.7, 0.455, 1.565], [8.239, 4.876, 6.684], [7.337, 8.967, 8.333], [1.131, 2.849, 3.238], [0.446, 6.469, 10.902], [1.97, 1.025, 5.635], [10.862, 0.582, 4.17], [3.288, 9.608, 5.448], [4.371, 7.788, 2.603], [1.874, 5.935, 2.424], [5.843, 9.884, 3.95], [0.313, 9.445, 6.009], [8.758, 7.664, 10.72], [9.106, 7.832, 6.438], [5.709, 7.662, 6.35], [3.113, 7.898, 11.119], [10.725, 0.662, 7.088], [1.789, 10.847, 7.955], [7.49, 6.607, 4.245], [8.401, 10.513, 5.497], [9.788, 8.774, 3.755], [1.833, 10.36, 10.615], [9.779, 2.991, 8.414], [8.919, 11.004, 2.354], [3.104, 4.891, 11.137], [2.934, 6.644, 5.959], [7.824, 2.233, 10.596], [4.353, 10.106, 1.161], [5.08, 4.809, 7.197], [10.762, 9.149, 0.739], [8.311, 0.4, 8.379], [4.114, 9.613, 8.724], [3.107, 3.681, 5.512], [6.647, 2.496, 7.656], [5.334, 3.72, 9.956], [5.748, 0.364, 9.69], [5.693, 6.083, 0.49], [10.655, 0.858, 10.267], [4.04, 3.389, 2.674], [3.449, 1.692, 11.045], [0.2, 3.373, 6.03], [0.146, 6.63, 4.95], [9.776, 2.471, 1.774], [9.47, 4.501, 3.975], [9.125, 4.85, 11.046], [5.955, 8.602, 10.64], [7.124, 6.003, 9.137], [7.53, 8.267, 1.913], [10.428, 9.461, 8.997], [4.793, 5.624, 4.212], [6.136, 1.226, 1.579]]}}, "run_times": ["tight r²SCAN relaxation in our DFT code, 6 runs (100 atoms): 71 to 124 s each on 16 vCPUs (Intel Xeon).", "r²SCAN relaxations in our DFT code at a strain of each sign, 17 runs (100 atoms): 88 to 432 s each on 16 vCPUs (AMD EPYC, Intel Xeon)."]}